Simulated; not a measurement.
{"formula": "Bi2O2(SeO3)", "space_group": "Aem2", "property": "phonon spectrum", "method": {"name": "harmonic phonons by finite displacements in r²SCAN+rVV10", "program": "The DFT code for the forces and phonopy 4.13 for the interpolation, with our own scripts for the force constants and sums", "known_error": "In our tests of r²SCAN on insulators without moments, the highest optical frequency at Γ, without any longitudinal shift, was typically 1.3% from the measured one (91 crystals) and the entropy at 298 K 1.2% (62), with nine in ten within about 6 and 4%, but one soft polar mode was 30% too low."}, "notes": ["The force constants are from frozen waves at 6 distinct wavevectors, on a superlattice that is at least 10 Å across.", "The LO–TO splitting is from Born charges and ε∞ found by perturbation theory with r²SCAN.", "The optical frequencies at Γ are without the shift of the longitudinal modes.", "The sums over the modes are given whether or not the crystal survives to each temperature, and leave out anharmonicity and thermal expansion.", "An instability between the calculated wavevectors could be missed, as could a weak one to a uniform strain.", "The Debye temperature is that of a Debye spectrum with the same mean frequency, and can lie far from the usual one, which rests on the sound waves.", "The dispersion's lines are in the reciprocal axes of the conventional cell, and run from Γ up to the wave that doubles the primitive cell. A point with * is interpolated, which is least sure for the lowest branches, and can make a real mode imaginary. At ζ = 0 the longitudinal modes have their shift for that direction. Only the lowest and the highest modes are listed, and … stands for the rest.", "Wavevectors q are in the reciprocal axes of the conventional cell. After ≡ comes the shortest equivalent one.", "The vibrations are calculated without spin–orbit coupling, which can shift them with such heavy atoms.", "The remaining notes are on the crystal's structure and ground state.", "Without spin–orbit coupling, a wide gap in r²SCAN+rVV10 of an oxide of Bi is typically within about 10% of the measured edge of absorption.", "With spin–orbit coupling a gap in r²SCAN+rVV10 is usually too narrow, so it needn't be nearer the real one than the gap without."], "caution": "Some of these results are doubtful; see the notes after them.", "values": {"has_imaginary_modes": null, "highest_frequency_cm-1": 820, "optical_frequencies_at_gamma_cm-1": [18, 42, 53, 55, 56, 57, 62, 64, 65, 66, 71, 73, 78, 80, 80, 82, 84, 86, 94, 94, 95, 102, 113, 116, 124, 125, 126, 129, 133, 135, 136, 136, 146, 149, 150, 154, 159, 163, 164, 171, 171, 190, 195, 199, 209, 216, 229, 231, 233, 257, 268, 277, 285, 289, 309, 325, 329, 338, 342, 346, 371, 371, 377, 380, 392, 396, 416, 416, 417, 426, 436, 440, 476, 489, 515, 519, 525, 559, 575, 615, 630, 649, 654, 662, 664, 692, 693, 727, 774, 793, 797, 807, 817], "highest_longitudinal_frequency_at_gamma_cm-1": 820, "frequencies_at_zone_boundary_cm-1": {"q = (1/2, 0, 0)": [13, 19, 22, 34, 36, 42, 55, 55, 58, 63, 63, 64, 67, 69, 74, 76, 81, 81, 84, 86, 89, 92, 95, 99, 104, 113, 117, 124, 126, 127, 131, 133, 135, 136, 143, 147, 147, 150, 150, 163, 166, 167, 170, 171, 198, 201, 202, 203, 214, 229, 229, 235, 257, 269, 276, 286, 290, 311, 327, 327, 337, 345, 352, 368, 373, 379, 380, 392, 396, 416, 419, 423, 432, 434, 440, 478, 489, 515, 525, 559, 574, 584, 615, 638, 646, 656, 663, 663, 691, 695, 770, 773, 793, 797, 812, 817], "q = (0, 0, 1) ≡ (0, 1, 0)": [14, 34, 34, 42, 42, 47, 54, 60, 62, 62, 63, 68, 72, 72, 74, 80, 81, 83, 84, 85, 88, 96, 97, 100, 106, 117, 118, 119, 121, 128, 128, 131, 133, 141, 142, 146, 149, 149, 149, 154, 155, 164, 173, 182, 184, 202, 206, 212, 217, 234, 237, 237, 246, 271, 284, 286, 292, 309, 328, 337, 337, 342, 356, 365, 368, 378, 383, 393, 403, 420, 421, 423, 431, 453, 453, 475, 488, 516, 519, 544, 548, 572, 618, 631, 653, 654, 669, 673, 707, 718, 735, 766, 799, 805, 806, 815], "q = (1/2, 0, 1) ≡ (1/2, 1, 0)": [17, 24, 36, 43, 46, 49, 51, 53, 58, 61, 64, 69, 72, 73, 75, 79, 79, 82, 86, 89, 89, 96, 97, 97, 110, 117, 117, 119, 123, 126, 128, 131, 132, 135, 145, 146, 148, 151, 151, 156, 161, 163, 166, 173, 195, 198, 205, 212, 215, 227, 234, 237, 247, 274, 281, 284, 292, 311, 332, 332, 339, 341, 363, 366, 366, 378, 380, 391, 403, 419, 419, 424, 430, 454, 454, 476, 478, 511, 524, 547, 554, 572, 616, 638, 648, 656, 670, 672, 708, 712, 740, 764, 800, 804, 806, 815], "q = (0, 1/2, 1/2)": [31, 31, 46, 46, 51, 51, 55, 55, 63, 63, 67, 67, 77, 77, 80, 80, 85, 85, 87, 87, 90, 90, 105, 105, 109, 109, 113, 113, 124, 124, 129, 129, 140, 140, 144, 144, 149, 149, 157, 157, 165, 165, 169, 169, 182, 182, 207, 207, 220, 220, 249, 249, 276, 276, 304, 304, 325, 325, 336, 336, 354, 354, 371, 371, 375, 375, 410, 410, 418, 418, 425, 425, 440, 440, 451, 451, 475, 475, 519, 519, 557, 557, 614, 614, 643, 643, 694, 694, 709, 709, 757, 757, 800, 800, 808, 808], "q = (1/2, 1/2, 1/2)": [32, 32, 44, 44, 52, 52, 57, 57, 61, 61, 67, 67, 78, 78, 79, 79, 85, 85, 88, 88, 93, 93, 101, 101, 110, 110, 113, 113, 126, 126, 130, 130, 136, 136, 144, 144, 148, 148, 155, 155, 165, 165, 172, 172, 184, 184, 209, 209, 219, 219, 250, 250, 276, 276, 303, 303, 325, 325, 335, 335, 353, 353, 371, 371, 375, 375, 410, 410, 418, 418, 426, 426, 440, 440, 452, 452, 473, 473, 519, 519, 556, 556, 614, 614, 643, 643, 694, 694, 708, 708, 757, 757, 800, 800, 808, 808]}, "dispersion_cm-1": {"(ζ, 0, 0)": {"ζ = 0": [0, 0, 0, 18, 42, 53, 55, 56, 57, 62, 64, 65, 66, 71, 73, 78, 80, "…", 774, 793, 797, 812, 817], "ζ = 1/4*": [9, 12, 20, 22, 40, 46, 55, 57, 60, 61, 62, 64, 66, 70, 74, "…", 773, 793, 797, 812, 817], "ζ = 1/2": [13, 19, 22, 34, 36, 42, 55, 55, 58, 63, 63, 64, 67, 69, 74, "…", 773, 793, 797, 812, 817]}, "(0, ζ, 0)": {"ζ = 0": [0, 0, 0, 42, 47, 53, 55, 56, 57, 62, 64, 65, 70, 73, 73, 78, 80, "…", 774, 795, 797, 807, 817], "ζ = 1/2*": [12, 21, 31, 36, 45, 45, 58, 59, 62, 62, 64, 68, 68, 69, 74, "…", 768, 798, 801, 807, 816], "ζ = 1": [14, 33, 34, 42, 42, 47, 54, 60, 62, 62, 63, 68, 72, 72, 74, "…", 766, 799, 805, 806, 815]}, "(0, 0, ζ)": {"ζ = 0": [0, 0, 0, 18, 42, 53, 56, 57, 57, 62, 64, 66, 66, 71, 73, 79, 80, "…", 774, 793, 797, 807, 820], "ζ = 1/2*": [27, 38, 38, 49, 50, 51, 56, 58, 59, 60, 68, 71, 73, 79, 82, "…", 757, 798, 801, 808, 808], "ζ = 1": [14, 33, 34, 42, 42, 47, 54, 60, 62, 62, 63, 68, 72, 72, 74, "…", 766, 799, 805, 806, 815]}}, "density_of_states": {"bin_width_cm-1": 50, "percent_of_modes": [6, 18, 15, 9, 6, 4, 6, 6, 7, 3, 3, 2, 3, 4, 3, 2, 3]}, "mean_frequency_cm-1": 294, "mean_frequency_by_element_cm-1": {"Bi": 104, "Se": 250, "O": 378}, "debye_temperature_of_the_mean_frequency_K": 564, "widest_gap_cm-1": 26, "branch_groups": [{"branches": 82, "range_cm-1": [0, 584], "kinetic_energy_percent": {"O": 58, "Bi": 29, "Se": 12}}, {"branches": 10, "range_cm-1": [610, 775], "kinetic_energy_percent": {"O": 85, "Se": 14}}, {"branches": 4, "range_cm-1": [793, 820], "kinetic_energy_percent": {"O": 90, "Se": 10}}], "zero_point_energy_meV_per_atom": 54.6, "vibrational_free_energy_meV_per_atom": {"50 K": 54, "100 K": 50, "200 K": 34, "298 K": 10, "600 K": -103, "1000 K": -310}, "vibrational_entropy_J_per_K_mol_atoms": {"50 K": 4.0, "100 K": 10.2, "200 K": 20.2, "298 K": 27.7, "600 K": 43.1, "1000 K": 55.4}, "isochoric_heat_capacity_J_per_K_mol_atoms": {"50 K": 6.4, "100 K": 11.5, "200 K": 17.3, "298 K": 20.3, "600 K": 23.5, "1000 K": 24.4}, "isochoric_specific_heat_at_298_K_J_per_g_K": 0.281, "mean_on_site_force_constant_N_per_m": {"Bi": 200, "Se": 529, "O": 180}, "rms_displacement_along_one_axis_at_298_K_Å": null, "rms_displacement_along_one_axis_at_0_K_Å": null, "rms_displacement_by_axis_at_298_K_Å": null}, "measured": ["Measured: standard entropy 240 J/(mol K) (polycrystal, 298.15 K, decomposition equilibrium).", "Measured: standard entropy 240 J/(mol K), or 30 J/(K·mol of atoms) (polycrystal, 298.15 K, decomposition equilibrium)."], "structure": {"cell": {"a": 11.324, "b": 16.244, "c": 5.475}, "sites": [["Bi", "4c", 0.1193, 0.25, 0], ["Bi", "4c", 0.379, 0.25, 0.4682], ["Bi", "8d", 0.1113, 0.0851, 0.4653], ["Se", "8d", 0.3599, 0.0852, 0.9533], ["O", "4a", 0, 0, 0.2499], ["O", "4c", 0.2045, 0.25, 0.3635], ["O", "8d", 0.0109, 0.1625, 0.1958], ["O", "8d", 0.2301, 0.0548, 0.0796], ["O", "8d", 0.3029, 0.1565, 0.7525], ["O", "8d", 0.4221, 0.1452, 0.1732]], "relaxed_in": "r²SCAN+rVV10", "starting_structure": "a measured one from the Crystallography Open Database"}, "ground_state": {"method": "r²SCAN+rVV10", "program": "dft", "energy_above_hull_meV_per_atom": 0, "magnetic_order": "none"}, "notes_on_the_results": {"notes": ["The zone's boundary is listed only where a wave doubles the cell. The softest mode there has 89% of its kinetic energy on Bi, and moves the atoms mostly along b. Bi moves furthest.", "A mode at Γ or on the zone's boundary is too soft, beside the calculation's noise, to be sure of its frequency or that it's real, so the displacements are unsettled and may be far off, and the sums at 50 to 200 K are less sure than the rest.", "The remaining notes are on the crystal's structure and ground state.", "The ground state's band edges weren't searched for again with spin–orbit coupling, so its gap with that may be too wide."]}, "run_times": {"this_property": ["r²SCAN+rVV10 single point, 227 runs: from 18 s (32 atoms, 48 k-points) to 1.8 min (64 atoms, 24 k-points) on 16 vCPUs (AMD EPYC), summing to 4.3 h.", "r²SCAN DFPT permittivity and Born charges with their ground state (32 atoms, 24 k-points, further k-points of its own for the field's response): 42 s on 16 vCPUs (AMD EPYC).", "phonopy, phonon spectrum and thermal properties from given force constants (32 atoms): 6 s on 4 vCPUs (AMD EPYC).", "phonopy, phonon density of states from given force constants (32 atoms): 3 s on 4 vCPUs (Intel Xeon).", "phonopy, phonon dispersion from given force constants (32 atoms): 2 s on 4 vCPUs (Intel Xeon).", "Together these used 69 vCPU-hours."]}}